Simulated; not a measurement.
{"formula": "ZnTiO3", "space_group": "R3c", "property": "phonon spectrum", "method": {"name": "harmonic phonons by finite displacements in r²SCAN", "program": "The DFT code for the forces and phonopy 4.13 for the interpolation, with our own scripts for the force constants and sums", "known_error": "In our tests of r²SCAN on insulators without moments, the highest optical frequency at Γ, without any longitudinal shift, was typically 1.3% from the measured one (91 crystals) and the entropy at 298 K 1.2% (62), with nine in ten within about 6 and 4%, but one soft polar mode was 30% too low."}, "notes": ["The force constants are from frozen waves at 8 distinct wavevectors, on a superlattice that is at least 14 Å across.", "The LO–TO splitting is from Born charges and ε∞ found by perturbation theory with r²SCAN.", "The optical frequencies at Γ are without the shift of the longitudinal modes.", "The sums over the modes are given whether or not the crystal survives to each temperature, and leave out anharmonicity and thermal expansion.", "An instability between the calculated wavevectors could be missed, as could a weak one to a uniform strain.", "The Debye temperature is that of a Debye spectrum with the same mean frequency, and can lie far from the usual one, which rests on the sound waves.", "The dispersion's lines are in the reciprocal axes of the conventional cell, and run from Γ up to the wave that doubles the primitive cell. A point with * is interpolated, which is least sure for the lowest branches, and can make a real mode imaginary. At ζ = 0 the longitudinal modes have their shift for that direction.", "Wavevectors q are in the reciprocal axes of the conventional cell.", "The remaining notes are on the crystal's structure and ground state.", "A real form can lie above another if it is made at high pressure or temperature. DFT can also misrank two forms, as r²SCAN puts rutile above anatase, and hcp Co above bcc.", "In a wide-gap oxide of Ti, V, Nb, Ta, Mo or W, the gap in r²SCAN is typically 0 to 15% below the measured edge of absorption, by our tests."], "structure": {"cell": {"a": 5.083, "c": 13.752}, "sites": [["Zn", "6a", 0, 0, 0], ["Ti", "6a", 0, 0, 0.2204], ["O", "18b", 0.0429, 0.3434, 0.2829]], "relaxed_in": "r²SCAN", "starting_structure": "a calculated one from the Materials Project"}, "values": {"has_imaginary_modes": false, "highest_frequency_cm-1": 791, "optical_frequencies_at_gamma_cm-1": [127, 149, 149, 154, 213, 213, 247, 247, 271, 271, 279, 313, 313, 343, 343, 375, 414, 426, 447, 447, 506, 572, 572, 580, 593, 593, 783], "highest_longitudinal_frequency_at_gamma_cm-1": 791, "frequencies_at_zone_boundary_cm-1": {"q = (0, 1/2, 1)": [97, 109, 125, 130, 154, 176, 185, 195, 203, 253, 266, 278, 280, 307, 328, 340, 352, 366, 379, 415, 426, 443, 453, 499, 530, 541, 593, 655, 761, 765], "q = (1/2, 0, 1/2)": [102, 102, 120, 120, 141, 141, 220, 220, 244, 244, 280, 280, 295, 295, 330, 330, 351, 351, 383, 383, 432, 432, 469, 469, 563, 563, 638, 638, 773, 773], "q = (0, 0, 3/2)": [118, 118, 118, 118, 130, 130, 232, 232, 232, 232, 267, 267, 299, 299, 299, 299, 395, 395, 413, 413, 413, 413, 499, 499, 575, 575, 575, 575, 775, 775]}, "dispersion_cm-1": {"(ζ, 0, 0)": {"ζ = 0": [0, 0, 0, 127, 149, 154, 172, 213, 217, 247, 256, 271, 279, 285, 313, 314, 343, 375, 414, 426, 440, 447, 498, 506, 572, 580, 591, 593, 783, 791], "ζ = 3/4": [92, 103, 118, 134, 147, 159, 193, 231, 232, 239, 251, 282, 289, 304, 308, 330, 367, 375, 391, 395, 446, 449, 466, 476, 548, 581, 594, 620, 770, 773], "ζ = 3/2": [97, 109, 125, 130, 154, 176, 185, 195, 203, 253, 266, 278, 280, 307, 328, 340, 352, 366, 379, 415, 426, 443, 453, 499, 530, 541, 593, 655, 761, 765]}, "(ζ, ζ, 0)": {"ζ = 0": [0, 0, 0, 127, 149, 154, 172, 213, 217, 247, 256, 271, 279, 285, 313, 314, 343, 375, 414, 426, 440, 447, 498, 506, 572, 580, 591, 593, 783, 791], "ζ = 1/3*": [96, 107, 122, 132, 139, 145, 190, 219, 242, 251, 262, 283, 287, 304, 329, 345, 358, 368, 375, 406, 417, 433, 458, 469, 536, 552, 638, 649, 762, 771], "ζ = 1/2": [97, 109, 125, 130, 154, 176, 185, 195, 203, 253, 266, 278, 280, 307, 328, 340, 352, 366, 379, 415, 426, 443, 453, 499, 530, 541, 593, 655, 761, 765]}, "(0, 0, ζ)": {"ζ = 0": [0, 0, 0, 127, 149, 149, 175, 213, 213, 247, 247, 271, 271, 313, 313, 343, 343, 375, 414, 425, 436, 447, 447, 506, 572, 572, 593, 593, 768, 783], "ζ = 3/4*": [63, 63, 121, 125, 144, 144, 185, 211, 211, 254, 254, 283, 283, 309, 309, 341, 366, 366, 398, 413, 440, 440, 472, 506, 568, 568, 588, 588, 768, 783], "ζ = 3/2": [118, 118, 118, 118, 130, 130, 232, 232, 232, 232, 267, 267, 299, 299, 299, 299, 395, 395, 413, 413, 413, 413, 499, 499, 575, 575, 575, 575, 775, 775]}}, "density_of_states": {"bin_width_cm-1": 40, "percent_of_modes": [0, 1, 8, 11, 3, 7, 10, 9, 7, 9, 6, 8, 1, 4, 4, 4, 2, 0, 0, 7]}, "mean_frequency_cm-1": 354, "mean_frequency_by_element_cm-1": {"Zn": 166, "Ti": 316, "O": 430}, "debye_temperature_of_the_mean_frequency_K": 680, "widest_gap_cm-1": 105, "branch_groups": [{"branches": 24, "range_cm-1": [0, 506], "kinetic_energy_percent": {"O": 53, "Zn": 25, "Ti": 22}}, {"branches": 4, "range_cm-1": [530, 655], "kinetic_energy_percent": {"O": 85, "Ti": 14}}, {"branches": 2, "range_cm-1": [760, 791], "kinetic_energy_percent": {"O": 88, "Ti": 11}}], "zero_point_energy_meV_per_atom": 65.9, "vibrational_free_energy_meV_per_atom": {"50 K": 66, "100 K": 65, "200 K": 56, "298 K": 41, "600 K": -44, "1000 K": -211}, "vibrational_entropy_J_per_K_mol_atoms": {"50 K": 0.9, "100 K": 4.1, "200 K": 11.9, "298 K": 18.8, "600 K": 33.8, "1000 K": 46.0}, "isochoric_heat_capacity_J_per_K_mol_atoms": {"50 K": 2.3, "100 K": 7.4, "200 K": 15.2, "298 K": 19.2, "600 K": 23.2, "1000 K": 24.3}, "isochoric_specific_heat_at_298_K_J_per_g_K": 0.596, "mean_on_site_force_constant_N_per_m": {"Zn": 137, "Ti": 353, "O": 201}, "rms_displacement_along_one_axis_at_298_K_Å": {"Zn": 0.083, "Ti": 0.064, "O": 0.076}, "rms_displacement_along_one_axis_at_0_K_Å": {"Zn": 0.043, "Ti": 0.038, "O": 0.055}, "rms_displacement_by_axis_at_298_K_Å": {"Zn": {"c": 0.093, "perpendicular to c": 0.077}, "Ti": {"c": 0.062, "perpendicular to c": 0.064}, "O": {"c": 0.08, "perpendicular to c": 0.074}}}, "measured": ["Measured on ZnTiO3 (R-3): standard entropy 95 J/(mol K), or 19 J/(K·mol of atoms) (298 K).", "Measured on ZnTiO3 (R-3): standard entropy 95 J/(mol K) (298 K)."], "ground_state": {"method": "r²SCAN", "program": "dft", "energy_above_hull_meV_per_atom": 35, "magnetic_order": "none"}, "notes_on_the_results": {"notes": ["The zone's boundary is listed only where a wave doubles the cell. The softest mode there has 72% of its kinetic energy on Zn, 15% on Ti and 13% on O. Zn moves furthest.", "The remaining notes are on the crystal's structure and ground state.", "Another structure of this formula, one from the Materials Project in space group R-3, lies 26 meV per atom below the crystal."]}, "run_times": {"this_property": ["r²SCAN single point, 11 runs (10 atoms, 256 k-points): 10 to 25 s each on 4 vCPUs (AMD EPYC), summing to 4.2 min.", "r²SCAN single point, 95 runs: from 12 s (20 atoms, 128 k-points) to 45 s (40 atoms, 64 k-points) on 16 vCPUs (AMD EPYC), summing to 42 min.", "r²SCAN DFPT permittivity and Born charges with their ground state (10 atoms, 108 k-points, further k-points of its own for the field's response): 12 s on 4 vCPUs (Intel Xeon 6975P-C).", "phonopy, phonon spectrum and thermal properties from given force constants (10 atoms): 3 s on 4 vCPUs (AMD EPYC).", "phonopy, phonon density of states from given force constants (10 atoms): 2 s on 4 vCPUs (AMD EPYC).", "phonopy, phonon dispersion from given force constants (10 atoms): 2 s on 4 vCPUs (AMD EPYC).", "Together these used 11 vCPU-hours."]}}